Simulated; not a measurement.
{"formula": "SrMgBiI", "space_group": "R-3m", "property": "orbital make-up of the electronic states", "method": {"name": "r²SCAN+rVV10, with Löwdin's projections of the states", "program": "our DFT code", "known_error": "In our tests on 61 crystals, our DFT code and VASP agreed within 0.05 eV on a centre and 1 point on a share nine times in ten, but another choice of orbitals often changes a share by 10 to 60% of itself, and typically moves a centre by 0.1 eV, or by 0.3 for an early metal's d and 0.7 for a metal's p."}, "notes": ["Our DFT code projects the states on free atoms' orbitals, made orthogonal by Löwdin's method, and our own script averages over energy, so counts and shares are approximate.", "A shell's centre is the mean energy of the middle 80% of its filled states, over all its element's atoms, and its marks are the means around their 10% and 90% points. Its count includes its share of the bonds, so a formally empty shell has one too.", "Energies are from the valence-band top, and states are counted down to −17 eV. A shell may have gaps between its marks, so its centre is a mean and needn't be a level. Weight in a distant band can pull a mark far out, and the centre too.", "The shares of the highest filled and the lowest empty state are means over any states that are degenerate with them. Those within 0.3 eV can differ, since a flatter band nearby can outweigh that state.", "The empty d shell of Sr is projected on for the shares, and not for the counts.", "The d shell of Sr is wide enough to take in part of the neighbours' states, so its weight in the filled states can be too high.", "These states are calculated without spin–orbit coupling, which would split Bi 6p and I 5p.", "The remaining notes are on the crystal's structure and ground state.", "Without spin–orbit coupling, the gap in r²SCAN+rVV10 of a compound of Pb, Bi or Po can be far wider than the real one, as it is in PbTe and Bi₂Te₃.", "With spin–orbit coupling a gap in r²SCAN+rVV10 is usually too narrow, so it needn't be nearer the real one than the gap without."], "caution": "Some of these results are doubtful; see the notes after them.", "values": {"filled_shells": {"Bi 6s": {"electrons_per_atom": 1.8, "centre_eV": -10.22, "lower_mark_eV": -10.5, "upper_mark_eV": -9.0}, "Bi 6p": {"electrons_per_atom": 5.0, "centre_eV": -1.62, "lower_mark_eV": -3.4, "upper_mark_eV": -0.6}, "I 5p": {"electrons_per_atom": 5.7, "centre_eV": -2.84, "lower_mark_eV": -3.5, "upper_mark_eV": -2.3}}, "shares_within_0.3_eV_of_the_valence_band_top_percent": {"Bi 6p": 85, "Sr 4d": 10, "I 5p": 3, "the rest": 3}, "shares_within_0.3_eV_of_the_conduction_band_bottom_percent": {"Sr 4d": 46, "Bi 6p": 5, "I 5p": 2, "Bi 6s": 1, "the rest": 46}, "shares_of_the_highest_filled_state_percent": {"Bi 6p": 86, "Sr 4d": 8, "I 5p": 4, "the rest": 2}, "shares_of_the_lowest_empty_state_percent": {"Sr 4d": 50, "Bi 6p": 4, "I 5p": 1, "Bi 6s": 1, "the rest": 43}}, "structure": {"cell": {"a": 4.785, "c": 44.535}, "sites": [["Sr", "6c", 0, 0, 0.0897], ["Mg", "6c", 0, 0, 0.311], ["Bi", "6c", 0, 0, 0.3774], ["I", "6c", 0, 0, 0.2039]], "relaxed_in": "r²SCAN+rVV10", "starting_structure": "a calculated one from the Alexandria database"}, "ground_state": {"method": "r²SCAN+rVV10", "program": "our DFT code", "energy_above_hull_meV_per_atom": 9, "magnetic_order": "none"}, "notes_on_the_results": {"notes": ["The rest of the states lies in shells that aren't named, such as most elements' outer s, or in no orbital, as between the atoms. At the conduction-band bottom it is so large that the named shells are a poor description. Most metals' empty p shells aren't projected on, so their neighbours' counts and shares take in part of that weight."]}, "run_times": {"this_property": ["Our DFT code, r²SCAN+rVV10 single point with density of states, 2 runs (8 atoms, 6×6×6 k-mesh, 14×14×14 k-mesh for the density of states): 25 to 46 s each on 16 vCPUs.", "Of these, the runs added for the analysis of the shells (methods run: r²SCAN+rVV10) used 12 vCPU-minutes.", "Of these, the runs added for the analysis of the band edges (methods run: r²SCAN+rVV10) used 6.7 vCPU-minutes.", "A calculation may also rest on runs that weren't added for it."]}}